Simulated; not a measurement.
{"formula": "LiTmIn2Cl6", "space_group": "P2_1/c", "property": "effective masses", "method": {"name": "r²SCAN+rVV10 without spin–orbit coupling or phonons, as the bare bands' conductivity masses, averaged over each edge's carriers at 300 K", "program": "Our DFT code and BoltzTraP2 26.3.1", "known_error": "We have no test with 4f electrons in the core, and in our tests against HSE06 with spin–orbit coupling, r²SCAN's mean masses were 8% off for the electrons of 12 semiconductors and 13% off for the holes of nine, which were mostly too light."}, "notes": ["A carrier's mass is the harmonic mean over directions.", "The distance to the next band is the least at one k-point, among the states within 0.1 eV of the edge.", "Spin–orbit coupling on its heavy atoms can change the masses markedly.", "Real 4f levels, which are left out, can lie within the gap, and then take the place of a band edge.", "Coordinates of k are in the reciprocal axes of the conventional cell.", "The remaining notes are on the crystal's structure and ground state.", "Tm is calculated as trivalent, with its 4f electrons held in the core, so their moment and levels are left out. Its PAW file is pslibrary's, regenerated with an added f projector that was set by agreement with VASP.", "Tm's empty 4f level may really lie below the conduction band, and narrow the gap.", "The gap in r²SCAN+rVV10 is usually too narrow, unless a real 4f level lies inside it."], "values": {"electron_mass_mₑ": 0.66, "electron_masses_by_direction_mₑ": {"along a": 0.56, "along b": 0.58, "normal to the ab plane": 0.92}, "electron_density_of_states_mass_mₑ": 1.1, "effective_density_of_conduction_states_at_300_K_per_cm3": 3e+19, "conduction_bottom_at": "zone-boundary point k = (0.5, 0.5, −0.5)", "distance_to_the_next_conduction_band_eV": 0.0, "hole_mass_mₑ": 1.8, "hole_masses_by_direction_mₑ": {"normal to the ab plane": 0.89, "along a": 3.2, "along b": 4.7}, "hole_density_of_states_mass_mₑ": 3.3, "effective_density_of_valence_states_at_300_K_per_cm3": 1.5e+20, "valence_top_at": "Γ", "distance_to_the_next_valence_band_eV": 0.0}, "structure": {"cell": {"a": 7.054, "b": 7.125, "c": 12.369, "beta": 124.63}, "sites": [["Li", "2a", 0, 0, 0], ["Tm", "2d", 0.5, 0, 0.5], ["In", "4e", 0.2441, 0.0425, 0.7479], ["Cl", "4e", 0.1778, 0.2079, 0.4747], ["Cl", "4e", 0.2674, 0.7044, 0.4749], ["Cl", "4e", 0.3023, 0.0051, 0.2489]], "relaxed_in": "r²SCAN+rVV10", "starting_structure": "a calculated one from the Alexandria database"}, "ground_state": {"method": "r²SCAN+rVV10", "program": "our DFT code", "energy_above_hull_meV_per_atom": 8, "magnetic_order_without_4f_moments": "none"}, "notes_on_the_results": {"notes": ["Two bands meet at the conduction bottom, to within 5 meV."]}, "run_times": {"this_property": ["Our DFT code, r²SCAN+rVV10 single point with band energies, 6 runs (20 atoms, 24 k-points): from 8 s (bands at 141 k-points) to 80 s (bands at 320 k-points) on 16 vCPUs, summing to 2.8 min.", "BoltzTraP2, band interpolation and Boltzmann transport (20 atoms, 8 bands, 622 irreducible k-points): 11 s on 4 vCPUs (AMD EPYC).", "Together these used 46 vCPU-minutes."]}}